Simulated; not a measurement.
{"formula": "Ag2HgSnTe2S2", "space_group": "C2", "property": "electric field gradients and quadrupole couplings", "method": {"name": "r²SCAN+rVV10", "program": "dft", "known_error": "These runs use's own PAW data, which differ from the ground state's."}, "notes": ["The gradients are for atoms at rest. Vzz is the tensor's principal value of largest size. A coupling is the size of eQVzz/h, for the isotope's tabulated quadrupole moment Q (Stone, IAEA, INDC(NDS)-0833, 2021).", "Spin–orbit coupling is left out, which can move the gradients at and beside Hg, Sn and Te. In our tests it moved some heavy elements' by next to nothing, and Bi's in Bi₂Se₃ by over half.", "We haven't compared a gradient at Hg with measurement, so the known error doesn't cover it.", "The remaining notes are on the crystal's structure and ground state.", "The ground state's two gaps alone don't show whether spin–orbit coupling has inverted the bands.", "r²SCAN+rVV10 puts Cu's and Ag's filled d levels too high, so such a compound's gap is typically 0.6 to 1.1 eV too narrow, and can close."], "caution": "Some of these results are doubtful; see the notes after them.", "values": {"sites": {"Ag": {"Vzz_1e21_V_per_m2": -6.92, "asymmetry": 0.48}, "Hg": {"Vzz_1e21_V_per_m2": 13.2, "asymmetry": 0.83, "Vzz_axis": "at 40° to its shortest bond (to S)", "isotope": "201Hg", "quadrupole_coupling_size_MHz": 124, "highest_NQR_line_MHz": 68.5}, "Sn": {"Vzz_1e21_V_per_m2": -1.3, "asymmetry": 0.61}, "Te": {"Vzz_1e21_V_per_m2": 37.2, "asymmetry": 0.99}, "S": {"Vzz_1e21_V_per_m2": 10.6, "asymmetry": 0.75, "isotope": "33S", "quadrupole_coupling_size_MHz": 17.8, "highest_NQR_line_MHz": 9.71}}}, "structure": {"cell": {"a": 13.691, "b": 6.03, "c": 6.036, "beta": 115.1}, "sites": [["Ag", "4c", 0.2473, 0, 0.3168], ["Hg", "2a", 0, 0.5436, 0], ["Sn", "2b", 0, 0.057, 0.5], ["Te", "4c", 0.1405, 0.7846, 0.8672], ["S", "4c", 0.1143, 0.2678, 0.3591]], "relaxed_in": "r²SCAN+rVV10", "starting_structure": "a calculated one from the Open Quantum Materials Database"}, "ground_state": {"method": "r²SCAN+rVV10", "program": "dft", "energy_above_hull_meV_per_atom": 59, "magnetic_order": "none"}, "notes_on_the_results": {"notes": ["Where the asymmetry is near 1, Vzz's sign and axis say little."]}, "run_times": {"this_property": ["r²SCAN+rVV10 single point with electric field gradients (8 atoms, 200 k-points): 34 s on 4 vCPUs (Intel Xeon)."]}}